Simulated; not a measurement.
{"material": "amorphous Zn₀.₇Ti₀.₃O₁.₃ on GaN", "family": "amorphous insulators on GaN and silicon carbide", "design": {"channel": "GaN", "host": "Zn", "guest": "Ti", "share": 0.3, "nitrogen": 0}, "what": "one cell of amorphous Zn₀.₇Ti₀.₃O₁.₃", "formula": "Ti16Zn38O70", "method": "Quenched from the melt with the learned potential PET-MAD, which also gave the vibrations, and relaxed with its cell in r²SCAN (our DFT code). The gap with vibrations is from one snapshot, so its difference from the gap at rest is noisy. A gap is at Γ. It passes over one filled level for every 20 anions, and up to as many empty ones that are spread over fewer than ten atoms. The optical permittivity is from r²SCAN in VASP.", "check_against_measurements": {"summary": "Barriers for holes were compared with 18 photoemission values from three groups, mostly of simple oxides on GaN. A change of insulator within one group's values was 0.63 eV off, against 1.03 eV for predicting no change, but among the metal oxides alone it was hardly better than predicting no change. Barriers for electrons failed the same check (1.6 eV off, no better than no change), and oxynitrides, the interface's own dipole and the other properties are unchecked.", "properties": {"barrier for holes": {"bar": "missed, with an error in a change of 0.63 eV, where 0.5 was allowed and predicting no change gives 1.03", "least_change_taken_as_resolved": "0.65 eV"}}, "failed": {"barrier for electrons": "an error in a change of 1.63 eV, against a bar of 0.50 and 1.60 for predicting no change"}}, "known_limit": "Against 12 measured cases on GaN and SiC, ten of this method's conduction edges were within about 0.8 eV, as often high as low. MgO's was about 3 eV too low, and that of an oxide of Al and Ti 1.5 eV too high. So a change in the barrier for electrons between insulators was no better than predicting none.", "caveats": ["By our own rule, a cell is partly crystallised if its cations' strongest Bragg peak is over half a perfect crystal's. Glassy ones have 0.15 to 0.4 of it, and some lie between.", "The hybrid's gaps of these glasses can miss those of real films by about 2 eV either way. Silica's is 9.9 eV against a measured 8.9 (Afanas'ev and Stesmans, 2000), and MgO's barriers on GaN are 2.3 eV for holes and 0.1 for electrons, against a measured 1.2 and 2.8 (Supardan and colleagues, 2019)."], "quench_ps": 15.9, "partly_crystallised": false, "density_g_cm3": 4.692, "optical_permittivity_zz": 4.185, "gap_ev": {"r2scan": 2.792, "hse06": 4.02, "dielectric_dependent_pbe0": 4.651, "dielectric_dependent_pbe0_with_vibrations": 4.375}, "cations": {"Ti": {"anions_around": 5.062, "median_bond_angstrom": 1.912}, "Zn": {"anions_around": 4.105, "median_bond_angstrom": 1.983}}, "largest_force_left_ev_angstrom": 0.023, "structure_from_learned_potential": {"lattice_angstrom": [[11.562, 0.0, 0.0], [0.0, 11.562, 0.0], [0.0, 0.0, 11.562]], "sites_fractional": [["Zn", 0.7949, 0.8036, 0.0973], ["O", 0.6083, 0.5382, 0.2326], ["Zn", 0.4694, 0.6901, 0.5997], ["O", 0.8262, 0.5149, 0.7919], ["Zn", 0.2465, 0.3625, 0.5714], ["O", 0.1644, 0.4934, 0.479], ["O", 0.8373, 0.0925, 0.8845], ["Ti", 0.5022, 0.4068, 0.6436], ["Ti", 0.8894, 0.8707, 0.6277], ["O", 0.642, 0.4042, 0.5463], ["O", 0.9083, 0.0645, 0.1045], ["O", 0.6735, 0.0921, 0.1954], ["Zn", 0.6842, 0.6537, 0.5881], ["Ti", 0.3144, 0.5581, 0.4273], ["O", 0.8887, 0.0309, 0.6717], ["Ti", 0.2635, 0.5647, 0.1738], ["O", 0.1687, 0.9141, 0.036], ["Zn", 0.1069, 0.7355, 0.5715], ["O", 0.7057, 0.9143, 0.9895], ["Ti", 0.2814, 0.8151, 0.096], ["O", 0.8415, 0.4788, 0.0537], ["O", 0.1361, 0.1533, 0.0701], ["O", 0.2947, 0.8906, 0.2378], ["Zn", 0.5685, 0.9246, 0.4945], ["O", 0.6198, 0.0667, 0.419], ["O", 0.0351, 0.1882, 0.5663], ["Ti", 0.6418, 0.4437, 0.3654], ["Zn", 0.8561, 0.9254, 0.8953], ["O", 0.3933, 0.69, 0.167], ["O", 0.466, 0.3872, 0.7998], ["O", 0.5418, 0.3201, 0.3592], ["Ti", 0.5673, 0.8276, 0.0076], ["Zn", 0.9917, 0.1445, 0.2329], ["O", 0.1415, 0.4632, 0.1838], ["O", 0.926, 0.5426, 0.3065], ["O", 0.7992, 0.7744, 0.2588], ["Ti", 0.0565, 0.0653, 0.6668], ["Zn", 0.9608, 0.1762, 0.9877], ["O", 0.3455, 0.5995, 0.8428], ["O", 0.8967, 0.4276, 0.5532], ["Zn", 0.0817, 0.5516, 0.3381], ["O", 0.3403, 0.7586, 0.6707], ["Zn", 0.6496, 0.7043, 0.3012], ["Zn", 0.5289, 0.5953, 0.8431], ["O", 0.4183, 0.9786, 0.5523], ["Zn", 0.9052, 0.4208, 0.2039], ["Zn", 0.4119, 0.7784, 0.3103], ["O", 0.1812, 0.6878, 0.0961], ["Zn", 0.8662, 0.5761, 0.4562], ["O", 0.9337, 0.8184, 0.0066], ["Zn", 0.12, 0.2866, 0.8208], ["O", 0.7643, 0.3688, 0.3046], ["Zn", 0.171, 0.5675, 0.7984], ["Zn", 0.485, 0.1094, 0.0192], ["O", 0.1043, 0.1152, 0.8089], ["O", 0.4251, 0.6725, 0.4403], ["O", 0.8567, 0.9113, 0.4676], ["O", 0.1637, 0.4029, 0.7106], ["O", 0.6409, 0.7136, 0.0893], ["Zn", 0.2204, 0.0243, 0.9104], ["Zn", 0.7687, 0.4041, 0.6679], ["O", 0.8822, 0.1666, 0.3607], ["O", 0.8439, 0.702, 0.5862], ["O", 0.2844, 0.2447, 0.4611], ["O", 0.6494, 0.0306, 0.7367], ["Zn", 0.7009, 0.5504, 0.0793], ["Zn", 0.9001, 0.2689, 0.4963], ["O", 0.5602, 0.8576, 0.3294], ["O", 0.824, 0.8206, 0.7691], ["O", 0.7129, 0.2876, 0.7757], ["Zn", 0.9007, 0.6537, 0.7392], ["Zn", 0.3452, 0.4372, 0.9079], ["O", 0.0373, 0.555, 0.9143], ["Ti", 0.2638, 0.0999, 0.1764], ["Zn", 0.3774, 0.1378, 0.5524], ["Zn", 0.1716, 0.8265, 0.3377], ["O", 0.764, 0.1877, 0.5731], ["O", 0.027, 0.8774, 0.2624], ["O", 0.2082, 0.3459, 0.9512], ["O", 0.4164, 0.0979, 0.2607], ["Zn", 0.0191, 0.9392, 0.1029], ["O", 0.9647, 0.3132, 0.8892], ["O", 0.3826, 0.4707, 0.5611], ["Ti", 0.1573, 0.3153, 0.0993], ["Zn", 0.3794, 0.2999, 0.3249], ["O", 0.6032, 0.8045, 0.5984], ["Zn", 0.643, 0.8657, 0.7504], ["Zn", 0.0585, 0.7105, 0.9808], ["O", 0.5666, 0.5724, 0.68], ["O", 0.3335, 0.0733, 0.0284], ["O", 0.0416, 0.8859, 0.6482], ["Zn", 0.7413, 0.2121, 0.2731], ["O", 0.4812, 0.2499, 0.6093], ["O", 0.5209, 0.9468, 0.1113], ["O", 0.1679, 0.7446, 0.8561], ["O", 0.143, 0.088, 0.2917], ["O", 0.3875, 0.8175, 0.9745], ["O", 0.007, 0.7138, 0.4323], ["O", 0.3477, 0.4813, 0.0705], ["O", 0.2198, 0.6536, 0.3248], ["Ti", 0.7582, 0.1346, 0.7397], ["Ti", 0.3149, 0.7675, 0.8322], ["Ti", 0.9139, 0.4596, 0.9137], ["O", 0.2172, 0.8328, 0.497], ["Zn", 0.6003, 0.3349, 0.898], ["O", 0.3533, 0.4749, 0.3054], ["O", 0.6108, 0.194, 0.9855], ["O", 0.2795, 0.2609, 0.193], ["O", 0.2025, 0.0501, 0.5918], ["O", 0.2885, 0.9336, 0.7818], ["O", 0.9939, 0.2957, 0.1444], ["O", 0.5824, 0.4977, 0.9712], ["Ti", 0.5492, 0.0128, 0.2571], ["Ti", 0.2937, 0.9109, 0.6172], ["O", 0.0582, 0.6238, 0.6797], ["Zn", 0.7885, 0.061, 0.4582], ["Ti", 0.9191, 0.8142, 0.3526], ["Zn", 0.0466, 0.4731, 0.6042], ["Zn", 0.1514, 0.1397, 0.4457], ["Zn", 0.7348, 0.0844, 0.0329], ["Zn", 0.6088, 0.2243, 0.5018], ["Zn", 0.4894, 0.5558, 0.1136], ["O", 0.5642, 0.7669, 0.8572], ["O", 0.6932, 0.5963, 0.4287]]}, "structure_after_r2scan": {"lattice_angstrom": [[12.131, 0.143, 0.017], [0.143, 11.132, -0.019], [0.017, -0.019, 11.455]], "sites_fractional": [["Zn", 0.7986, 0.8039, 0.0891], ["O", 0.6004, 0.5359, 0.23], ["Zn", 0.477, 0.688, 0.5974], ["O", 0.8138, 0.5233, 0.8098], ["Zn", 0.257, 0.3806, 0.5855], ["O", 0.1731, 0.5114, 0.4963], ["O", 0.8164, 0.1082, 0.8944], ["Ti", 0.5056, 0.4078, 0.6385], ["Ti", 0.8847, 0.8752, 0.6272], ["O", 0.6454, 0.4068, 0.5352], ["O", 0.9119, 0.0836, 0.1226], ["O", 0.6735, 0.0967, 0.1806], ["Zn", 0.6856, 0.6499, 0.5694], ["Ti", 0.3118, 0.576, 0.429], ["O", 0.8904, 0.0396, 0.6836], ["Ti", 0.2677, 0.5712, 0.1719], ["O", 0.1531, 0.897, 0.0214], ["Zn", 0.0947, 0.7256, 0.5648], ["O", 0.7023, 0.9134, 0.9852], ["Ti", 0.2925, 0.831, 0.0872], ["O", 0.8415, 0.4897, 0.0716], ["O", 0.1448, 0.1418, 0.0984], ["O", 0.2934, 0.9028, 0.2392], ["Zn", 0.5629, 0.9266, 0.4927], ["O", 0.6284, 0.0638, 0.4139], ["O", 0.0334, 0.1992, 0.5738], ["Ti", 0.6471, 0.4334, 0.3539], ["Zn", 0.8513, 0.9364, 0.8957], ["O", 0.3944, 0.697, 0.1631], ["O", 0.4553, 0.3838, 0.7897], ["O", 0.5402, 0.3225, 0.354], ["Ti", 0.5732, 0.8245, 0.0081], ["Zn", 0.0192, 0.1499, 0.2415], ["O", 0.1492, 0.4691, 0.1868], ["O", 0.9591, 0.4559, 0.3611], ["O", 0.8112, 0.7732, 0.2527], ["Ti", 0.0503, 0.0668, 0.6695], ["Zn", 0.9325, 0.1922, 0.9952], ["O", 0.3763, 0.601, 0.8543], ["O", 0.8897, 0.4289, 0.5783], ["Zn", 0.0909, 0.5412, 0.3415], ["O", 0.3486, 0.7518, 0.6676], ["Zn", 0.6591, 0.7078, 0.288], ["Zn", 0.5397, 0.5929, 0.8434], ["O", 0.4096, 0.974, 0.5438], ["Zn", 0.9037, 0.4176, 0.2135], ["Zn", 0.4206, 0.7899, 0.3028], ["O", 0.1999, 0.6927, 0.085], ["Zn", 0.8715, 0.5682, 0.4583], ["O", 0.9333, 0.8317, 0.0052], ["Zn", 0.1111, 0.2858, 0.8315], ["O", 0.7588, 0.3523, 0.2801], ["Zn", 0.1349, 0.5619, 0.7963], ["Zn", 0.4534, 0.092, 0.0233], ["O", 0.0947, 0.1108, 0.817], ["O", 0.4214, 0.6863, 0.4381], ["O", 0.8614, 0.9156, 0.4653], ["O", 0.1585, 0.4038, 0.7186], ["O", 0.651, 0.7136, 0.0948], ["Zn", 0.208, 0.0154, 0.9088], ["Zn", 0.7583, 0.414, 0.6733], ["O", 0.8984, 0.1647, 0.3605], ["O", 0.8357, 0.709, 0.5821], ["O", 0.2892, 0.2532, 0.4738], ["O", 0.6575, 0.0295, 0.7244], ["Zn", 0.6934, 0.5362, 0.0806], ["Zn", 0.9035, 0.2819, 0.4877], ["O", 0.5655, 0.8582, 0.3232], ["O", 0.8202, 0.8251, 0.771], ["O", 0.6966, 0.2932, 0.7731], ["Zn", 0.8857, 0.6545, 0.7379], ["Zn", 0.3396, 0.438, 0.9051], ["O", 0.0212, 0.5725, 0.9244], ["Ti", 0.2655, 0.092, 0.1983], ["Zn", 0.3905, 0.1411, 0.5444], ["Zn", 0.1744, 0.8424, 0.3395], ["O", 0.768, 0.1919, 0.5681], ["O", 0.0313, 0.8813, 0.264], ["O", 0.2079, 0.3414, 0.9548], ["O", 0.4263, 0.101, 0.2654], ["Zn", 0.0183, 0.9489, 0.1032], ["O", 0.9593, 0.3223, 0.8907], ["O", 0.3891, 0.4792, 0.5624], ["Ti", 0.1623, 0.3155, 0.1068], ["Zn", 0.3848, 0.3043, 0.3269], ["O", 0.6024, 0.8017, 0.5948], ["Zn", 0.6525, 0.8585, 0.7472], ["Zn", 0.0739, 0.7355, 0.9765], ["O", 0.5782, 0.5675, 0.6776], ["O", 0.3164, 0.0315, 0.0457], ["O", 0.0298, 0.8827, 0.6426], ["Zn", 0.7928, 0.1834, 0.2348], ["O", 0.4962, 0.2456, 0.6001], ["O", 0.5213, 0.9466, 0.1101], ["O", 0.1786, 0.7194, 0.8411], ["O", 0.1549, 0.084, 0.3171], ["O", 0.3926, 0.8194, 0.9665], ["O", 0.9963, 0.6932, 0.4167], ["O", 0.3489, 0.4732, 0.0731], ["O", 0.2168, 0.6616, 0.3213], ["Ti", 0.7547, 0.1409, 0.731], ["Ti", 0.3211, 0.7533, 0.8278], ["Ti", 0.9072, 0.4736, 0.9262], ["O", 0.2082, 0.8213, 0.5035], ["Zn", 0.5798, 0.3291, 0.89], ["O", 0.3515, 0.4823, 0.3102], ["O", 0.5628, 0.1828, 0.9701], ["O", 0.2809, 0.2601, 0.2041], ["O", 0.1909, 0.0429, 0.5997], ["O", 0.2843, 0.9303, 0.7802], ["O", 0.0063, 0.3035, 0.1393], ["O", 0.5803, 0.4887, 0.9747], ["Ti", 0.5593, 0.0224, 0.2561], ["Ti", 0.2898, 0.9073, 0.6165], ["O", 0.033, 0.6205, 0.6748], ["Zn", 0.7907, 0.068, 0.4484], ["Ti", 0.9227, 0.8162, 0.3473], ["Zn", 0.0427, 0.4611, 0.5997], ["Zn", 0.1586, 0.1547, 0.4667], ["Zn", 0.6924, 0.0904, 0.0084], ["Zn", 0.6183, 0.2273, 0.4919], ["Zn", 0.4839, 0.5436, 0.1156], ["O", 0.5756, 0.7649, 0.8578], ["O", 0.7126, 0.5925, 0.4103]]}, "run_times": ["r²SCAN and HSE06 on the channel's crystal in our DFT code (4 atoms): 11 s on 16 vCPUs (Intel Xeon).", "melt, quench and vibrations of the glass with PET-MAD, 6 runs (124 atoms): 2,600 to 3,142 s each on 4 vCPUs (AMD EPYC).", "r²SCAN relaxation of the glass in our DFT code, 6 runs (124 atoms): 195 to 1,601 s each on 16 vCPUs (AMD EPYC, Intel Xeon).", "levels of the glass in our DFT code, once with HSE06 and twice with dielectric-dependent PBE0, 6 runs (124 atoms): 443 to 730 s each on 16 vCPUs (AMD EPYC, Intel Xeon).", "melt and quench of the insulator on the channel with PET-MAD, 10 runs (308 atoms): 1,702 to 4,162 s each on 16 vCPUs (AMD EPYC).", "r²SCAN relaxation of the stack in our DFT code, 10 runs (398 atoms): 483 to 1,217 s each on 16 vCPUs (AMD EPYC, Intel Xeon)."]}